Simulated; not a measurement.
{"series": "elimination from an adsorbed fragment, as the crystal changes (reaction: SiH₃* + H* → SiH₂* + H₂(g); face: (110); cover of the other sites: H; site: two bonded surface atoms)", "what_changes": "the crystal", "about": "These values are gathered from the members' own records, and the series may have further members that aren't given here. A pair of members is compared in the methods that have both. The methods disagree on it if two put it in opposite orders, each by more than any stated margin, and it's otherwise too close to tell if one is within that margin. Signs are counted likewise. A percentage is null where the mean size is within the margin. Agreement between methods doesn't show that they're right.", "quantities": [{"quantity": "the barrier from the lowest earlier minimum on the surface to the saddle, in eV", "methods_and_checks": [{"for": ["Ge, at two bonded surface atoms (Ge–SiH₃ and Ge–H)"], "about": "Plane-wave PAW DFT on slabs in the DFT code, with no zero-point terms. A learned potential proposed the structures, r²SCAN+rVV10 converged them, and any other method is a single point on those. This sort of step hasn't been checked against measurements. Where 17 of our saddles' energies from the gas were set against experiments, mostly for small molecules on silicon and metals, r²SCAN+rVV10 was off by 0.38 eV on average (70% of their mean size), and too low in 16. On the same structures the error was 0.30 eV (55%) in rev-vdW-DF2, 0.28 eV (51%) in RPBE. RPBE has no dispersion term, so can put a state that dispersion binds, as it does a large adsorbed molecule, far too high. The methods' agreement is therefore also counted without it."}, {"for": ["Si, at two bonded surface atoms (Si–SiH₃ and Si–H)"], "about": "Plane-wave PAW DFT on slabs in the DFT code, with no zero-point terms. A learned potential proposed the structures, r²SCAN+rVV10 converged them, and any other method is a single point on those. This sort of step hasn't been checked against measurements. Where 17 of our saddles' energies from the gas were set against experiments, mostly for small molecules on silicon and metals, r²SCAN+rVV10 was off by 0.38 eV on average (70% of their mean size), and too low in 16. On the same structures the error was 0.30 eV (55%) in rev-vdW-DF2, 0.28 eV (51%) in RPBE. RPBE has no dispersion term, so can put a state that dispersion binds, as it does a large adsorbed molecule, far too high. The methods' agreement is therefore also counted without it. A value “on a cluster” is a hybrid's on the slab, corrected to the named method on a cluster that is cut from it, and so isn't independent of that hybrid's."}], "members": [{"member": "Ge, at two bonded surface atoms (Ge–SiH₃ and Ge–H)", "note": "Its own record lists a doubt.", "r²SCAN+rVV10": 2.21, "HSE06-D3(BJ)": 2.23, "rev-vdW-DF2": 1.86, "RPBE": 1.96}, {"member": "Si, at two bonded surface atoms (Si–SiH₃ and Si–H)", "note": "Its own record lists a doubt.", "r²SCAN+rVV10": 2.65, "HSE06-D3(BJ)": 2.63, "rev-vdW-DF2": 2.39, "RPBE": 2.47, "ωB97M-V on a cluster": 3.04}], "agreement": {"margin": 0.03, "all methods but RPBE and ωB97M-V on a cluster": {"on_each_member's_sign": {"agree": 2, "disagree": 0}, "on_each_pair's_order": {"agree": 1, "disagree": 0}}, "all methods": {"on_each_member's_sign": {"agree": 2, "disagree": 0}, "on_each_pair's_order": {"agree": 1, "disagree": 0}}, "HSE06-D3(BJ) against r²SCAN+rVV10": {"on_each_member's_sign": {"agree": 2, "disagree": 0}, "on_each_pair's_order": {"agree": 1, "disagree": 0}, "mean_difference": 0.0, "mean_absolute_difference_as_percent_of_the_mean_size": 0.8, "mean_absolute_difference_in_changes_between_members_as_percent_of_their_mean_size": 9.1}, "rev-vdW-DF2 against r²SCAN+rVV10": {"on_each_member's_sign": {"agree": 2, "disagree": 0}, "on_each_pair's_order": {"agree": 1, "disagree": 0}, "mean_difference": -0.305, "mean_absolute_difference_as_percent_of_the_mean_size": 12.6, "mean_absolute_difference_in_changes_between_members_as_percent_of_their_mean_size": 20.5}, "RPBE against r²SCAN+rVV10": {"on_each_member's_sign": {"agree": 2, "disagree": 0}, "on_each_pair's_order": {"agree": 1, "disagree": 0}, "mean_difference": -0.215, "mean_absolute_difference_as_percent_of_the_mean_size": 8.8, "mean_absolute_difference_in_changes_between_members_as_percent_of_their_mean_size": 15.9}}}, {"quantity": "the largest rise on the whole way from the reactants to the products, any desorption included, in eV", "methods_and_checks": [{"for": ["Ge, at two bonded surface atoms (Ge–SiH₃ and Ge–H)"], "about": "Plane-wave PAW DFT on slabs in the DFT code, with no zero-point terms. A learned potential proposed the structures, r²SCAN+rVV10 converged them, and any other method is a single point on those. This sort of step hasn't been checked against measurements. Where 17 of our saddles' energies from the gas were set against experiments, mostly for small molecules on silicon and metals, r²SCAN+rVV10 was off by 0.38 eV on average (70% of their mean size), and too low in 16. On the same structures the error was 0.30 eV (55%) in rev-vdW-DF2, 0.28 eV (51%) in RPBE. RPBE has no dispersion term, so can put a state that dispersion binds, as it does a large adsorbed molecule, far too high. The methods' agreement is therefore also counted without it."}, {"for": ["Si, at two bonded surface atoms (Si–SiH₃ and Si–H)"], "about": "Plane-wave PAW DFT on slabs in the DFT code, with no zero-point terms. A learned potential proposed the structures, r²SCAN+rVV10 converged them, and any other method is a single point on those. This sort of step hasn't been checked against measurements. Where 17 of our saddles' energies from the gas were set against experiments, mostly for small molecules on silicon and metals, r²SCAN+rVV10 was off by 0.38 eV on average (70% of their mean size), and too low in 16. On the same structures the error was 0.30 eV (55%) in rev-vdW-DF2, 0.28 eV (51%) in RPBE. RPBE has no dispersion term, so can put a state that dispersion binds, as it does a large adsorbed molecule, far too high. The methods' agreement is therefore also counted without it. A value “on a cluster” is a hybrid's on the slab, corrected to the named method on a cluster that is cut from it, and so isn't independent of that hybrid's."}], "members": [{"member": "Ge, at two bonded surface atoms (Ge–SiH₃ and Ge–H)", "note": "Its own record lists a doubt.", "r²SCAN+rVV10": 2.21, "HSE06-D3(BJ)": 2.23, "rev-vdW-DF2": 1.86, "RPBE": 1.96}, {"member": "Si, at two bonded surface atoms (Si–SiH₃ and Si–H)", "note": "Its own record lists a doubt.", "r²SCAN+rVV10": 2.65, "HSE06-D3(BJ)": 2.63, "rev-vdW-DF2": 2.39, "RPBE": 2.47, "ωB97M-V on a cluster": 3.04}], "agreement": {"margin": 0.03, "all methods but RPBE and ωB97M-V on a cluster": {"on_each_member's_sign": {"agree": 2, "disagree": 0}, "on_each_pair's_order": {"agree": 1, "disagree": 0}}, "all methods": {"on_each_member's_sign": {"agree": 2, "disagree": 0}, "on_each_pair's_order": {"agree": 1, "disagree": 0}}, "HSE06-D3(BJ) against r²SCAN+rVV10": {"on_each_member's_sign": {"agree": 2, "disagree": 0}, "on_each_pair's_order": {"agree": 1, "disagree": 0}, "mean_difference": 0.0, "mean_absolute_difference_as_percent_of_the_mean_size": 0.8, "mean_absolute_difference_in_changes_between_members_as_percent_of_their_mean_size": 9.1}, "rev-vdW-DF2 against r²SCAN+rVV10": {"on_each_member's_sign": {"agree": 2, "disagree": 0}, "on_each_pair's_order": {"agree": 1, "disagree": 0}, "mean_difference": -0.305, "mean_absolute_difference_as_percent_of_the_mean_size": 12.6, "mean_absolute_difference_in_changes_between_members_as_percent_of_their_mean_size": 20.5}, "RPBE against r²SCAN+rVV10": {"on_each_member's_sign": {"agree": 2, "disagree": 0}, "on_each_pair's_order": {"agree": 1, "disagree": 0}, "mean_difference": -0.215, "mean_absolute_difference_as_percent_of_the_mean_size": 8.8, "mean_absolute_difference_in_changes_between_members_as_percent_of_their_mean_size": 15.9}}}, {"quantity": "the reaction energy, in eV", "methods_and_checks": [{"for": ["Ge, at two bonded surface atoms (Ge–SiH₃ and Ge–H)"], "about": "Plane-wave PAW DFT on slabs in the DFT code, with no zero-point terms. A learned potential proposed the structures, r²SCAN+rVV10 converged them, and any other method is a single point on those. This sort of step hasn't been checked against measurements. Where 17 of our saddles' energies from the gas were set against experiments, mostly for small molecules on silicon and metals, r²SCAN+rVV10 was off by 0.38 eV on average (70% of their mean size), and too low in 16. On the same structures the error was 0.30 eV (55%) in rev-vdW-DF2, 0.28 eV (51%) in RPBE. RPBE has no dispersion term, so can put a state that dispersion binds, as it does a large adsorbed molecule, far too high. The methods' agreement is therefore also counted without it."}, {"for": ["Si, at two bonded surface atoms (Si–SiH₃ and Si–H)"], "about": "Plane-wave PAW DFT on slabs in the DFT code, with no zero-point terms. A learned potential proposed the structures, r²SCAN+rVV10 converged them, and any other method is a single point on those. This sort of step hasn't been checked against measurements. Where 17 of our saddles' energies from the gas were set against experiments, mostly for small molecules on silicon and metals, r²SCAN+rVV10 was off by 0.38 eV on average (70% of their mean size), and too low in 16. On the same structures the error was 0.30 eV (55%) in rev-vdW-DF2, 0.28 eV (51%) in RPBE. RPBE has no dispersion term, so can put a state that dispersion binds, as it does a large adsorbed molecule, far too high. The methods' agreement is therefore also counted without it. A value “on a cluster” is a hybrid's on the slab, corrected to the named method on a cluster that is cut from it, and so isn't independent of that hybrid's."}], "members": [{"member": "Ge, at two bonded surface atoms (Ge–SiH₃ and Ge–H)", "note": "Its own record lists a doubt.", "r²SCAN+rVV10": 1.56, "HSE06-D3(BJ)": 1.66, "rev-vdW-DF2": 1.45, "RPBE": 1.32}, {"member": "Si, at two bonded surface atoms (Si–SiH₃ and Si–H)", "note": "Its own record lists a doubt.", "r²SCAN+rVV10": 1.62, "HSE06-D3(BJ)": 1.71, "rev-vdW-DF2": 1.56, "RPBE": 1.38}], "agreement": {"margin": 0.03, "all methods but RPBE": {"on_each_member's_sign": {"agree": 2, "disagree": 0}, "on_each_pair's_order": {"agree": 1, "disagree": 0}}, "all methods": {"on_each_member's_sign": {"agree": 2, "disagree": 0}, "on_each_pair's_order": {"agree": 1, "disagree": 0}}, "HSE06-D3(BJ) against r²SCAN+rVV10": {"on_each_member's_sign": {"agree": 2, "disagree": 0}, "on_each_pair's_order": {"agree": 1, "disagree": 0}, "mean_difference": 0.095, "mean_absolute_difference_as_percent_of_the_mean_size": 6.0, "mean_absolute_difference_in_changes_between_members_as_percent_of_their_mean_size": 16.7}, "rev-vdW-DF2 against r²SCAN+rVV10": {"on_each_member's_sign": {"agree": 2, "disagree": 0}, "on_each_pair's_order": {"agree": 1, "disagree": 0}, "mean_difference": -0.085, "mean_absolute_difference_as_percent_of_the_mean_size": 5.3, "mean_absolute_difference_in_changes_between_members_as_percent_of_their_mean_size": 83.3}, "RPBE against r²SCAN+rVV10": {"on_each_member's_sign": {"agree": 2, "disagree": 0}, "on_each_pair's_order": {"agree": 1, "disagree": 0}, "mean_difference": -0.24, "mean_absolute_difference_as_percent_of_the_mean_size": 15.1, "mean_absolute_difference_in_changes_between_members_as_percent_of_their_mean_size": 0.0}}}]}